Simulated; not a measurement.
{"formula": "CoSb2S2O4F12", "space_group": "P-1", "property": "infrared spectrum", "method": {"name": "r²SCAN+U+rVV10 (U = 2.3 eV on Co), from the harmonic vibrations at Γ and the Born charges, with those charges from Berry phases, and with the electronic permittivity in HSE06", "program": "dft", "known_error": "In our tests of r²SCAN on 200 measured infrared and Raman lines of 41 crystals, half of the frequencies were within 1.6% and nine in ten within 7%, soft ones worst, but no intensity was compared with a measurement; none of those tests was on a magnet."}, "notes": ["In our tests HSE06's electronic permittivity was 5% below the measured one in MnO, and 7 to 25% below PBEsol+U's in four oxides.", "By symmetry, the optical modes are 30Ag, seen in Raman spectra alone; and 30Au, seen in infrared spectra alone.", "Only a few kinds of bond are examined in naming a mode's motion, so it may also stretch others.", "The lines are at their harmonic, transverse frequencies. Stability away from Γ wasn't calculated. Intensities are areas, averaged over directions and for a mole of the formula as it's written. A relative one has the largest as 100, and is null where symmetry forbids the line. Only the main shares of the kinetic energy are given.", "The values leave out spin–orbit coupling.", "The remaining notes are on the crystal's structure and ground state.", "In our tests on five chlorides and bromides, the gap in r²SCAN with a U was up to 1.5 eV too narrow. We have tested no fluoride, whose gap may be several eV too narrow.", "r²SCAN+U+rVV10 can choose the wrong magnetic order, or give one to a crystal that really has none."], "caution": "The crystal's structure or ground state is in some doubt; see the notes after the results.", "values": {"infrared_active_lines": 30, "strongest_line_cm-1": 1313, "its_intensity_km_per_mol": 713, "total_intensity_km_per_mol": 4546, "highest_polar_longitudinal_frequency_cm-1": 1334, "lines": [{"frequency_cm-1": 41, "symmetry": "Ag", "relative_intensity": null, "raman_active": true, "kinetic_energy": "Sb 46%, F 37%"}, {"frequency_cm-1": 54, "symmetry": "Ag", "relative_intensity": null, "raman_active": true, "kinetic_energy": "F 66%"}, {"frequency_cm-1": 59, "symmetry": "Au", "relative_intensity": 1, "raman_active": false, "kinetic_energy": "F 46%, O 22%, S 15%"}, {"frequency_cm-1": 62, "symmetry": "Ag", "relative_intensity": null, "raman_active": true, "kinetic_energy": "F 38%, S 28%, O 26%"}, {"frequency_cm-1": 66, "symmetry": "Ag", "relative_intensity": null, "raman_active": true, "kinetic_energy": "F 41%, Sb 31%, O 18%"}, {"frequency_cm-1": 67, "symmetry": "Au", "relative_intensity": 0, "raman_active": false, "kinetic_energy": "F 85%"}, {"frequency_cm-1": 75, "symmetry": "Au", "relative_intensity": 2, "raman_active": false, "kinetic_energy": "O 43%, F 25%, S 21%"}, {"frequency_cm-1": 77, "symmetry": "Ag", "relative_intensity": null, "raman_active": true, "kinetic_energy": "F 46%, Sb 26%, O 25%"}, {"frequency_cm-1": 91, "symmetry": "Au", "relative_intensity": 0, "raman_active": false, "kinetic_energy": "O 37%, F 30%, S 20%"}, {"frequency_cm-1": 91, "symmetry": "Ag", "relative_intensity": null, "raman_active": true, "kinetic_energy": "O 46%, F 23%, S 22%"}, {"frequency_cm-1": 104, "symmetry": "Au", "relative_intensity": 2, "raman_active": false, "kinetic_energy": "F 47%, O 18%, Co 15%"}, {"frequency_cm-1": 105, "symmetry": "Ag", "relative_intensity": null, "raman_active": true, "kinetic_energy": "F 76%"}, {"frequency_cm-1": 113, "symmetry": "Au", "relative_intensity": 2, "raman_active": false, "kinetic_energy": "F 67%"}, {"frequency_cm-1": 116, "symmetry": "Ag", "relative_intensity": null, "raman_active": true, "kinetic_energy": "O 47%, F 39%"}, {"frequency_cm-1": 123, "symmetry": "Au", "relative_intensity": 2, "raman_active": false, "kinetic_energy": "O 71%, Co 15%"}, {"frequency_cm-1": 125, "symmetry": "Ag", "relative_intensity": null, "raman_active": true, "kinetic_energy": "F 44%, O 23%, S 22%"}, {"frequency_cm-1": 143, "symmetry": "Ag", "relative_intensity": null, "raman_active": true, "kinetic_energy": "F 43%, O 28%, S 28%"}, {"frequency_cm-1": 148, "symmetry": "Au", "relative_intensity": 11, "raman_active": false, "kinetic_energy": "S 53%, O 26%, F 17%"}, {"frequency_cm-1": 168, "symmetry": "Au", "relative_intensity": 6, "raman_active": false, "kinetic_energy": "F 65%, Co 22%"}, {"frequency_cm-1": 171, "symmetry": "Au", "relative_intensity": 2, "raman_active": false, "kinetic_energy": "F 86%"}, {"frequency_cm-1": 174, "symmetry": "Ag", "relative_intensity": null, "raman_active": true, "kinetic_energy": "F 94%"}, {"frequency_cm-1": 177, "symmetry": "Au", "relative_intensity": 6, "raman_active": false, "kinetic_energy": "F 58%, Co 33%"}, {"frequency_cm-1": 187, "symmetry": "Ag", "relative_intensity": null, "raman_active": true, "kinetic_energy": "F 90%"}, {"frequency_cm-1": 200, "symmetry": "Au", "relative_intensity": 8, "raman_active": false, "kinetic_energy": "F 56%, Co 23%"}, {"frequency_cm-1": 205, "symmetry": "Ag", "relative_intensity": null, "raman_active": true, "kinetic_energy": "O 45%, F 35%, S 16%", "motion": "turns SO₂ groups"}, {"frequency_cm-1": 225, "symmetry": "Ag", "relative_intensity": null, "raman_active": true, "kinetic_energy": "F 70%, O 21%"}, {"frequency_cm-1": 226, "symmetry": "Au", "relative_intensity": 5, "raman_active": false, "kinetic_energy": "F 60%, O 24%"}, {"frequency_cm-1": 235, "symmetry": "Au", "relative_intensity": 33, "raman_active": false, "kinetic_energy": "F 60%, O 19%"}, {"frequency_cm-1": 252, "symmetry": "Ag", "relative_intensity": null, "raman_active": true, "kinetic_energy": "F 52%, Sb 20%, O 18%"}, {"frequency_cm-1": 254, "symmetry": "Au", "relative_intensity": 23, "raman_active": false, "kinetic_energy": "F 73%, Sb 21%"}, {"frequency_cm-1": 256, "symmetry": "Ag", "relative_intensity": null, "raman_active": true, "kinetic_energy": "F 59%, O 21%"}, {"frequency_cm-1": 261, "symmetry": "Au", "relative_intensity": 29, "raman_active": false, "kinetic_energy": "F 82%, Sb 17%"}, {"frequency_cm-1": 272, "symmetry": "Au", "relative_intensity": 5, "raman_active": false, "kinetic_energy": "F 86%"}, {"frequency_cm-1": 272, "symmetry": "Ag", "relative_intensity": null, "raman_active": true, "kinetic_energy": "F 78%"}, {"frequency_cm-1": 276, "symmetry": "Ag", "relative_intensity": null, "raman_active": true, "kinetic_energy": "F 89%"}, {"frequency_cm-1": 280, "symmetry": "Ag", "relative_intensity": null, "raman_active": true, "kinetic_energy": "F 78%"}, {"frequency_cm-1": 283, "symmetry": "Au", "relative_intensity": 3, "raman_active": false, "kinetic_energy": "F 83%"}, {"frequency_cm-1": 295, "symmetry": "Ag", "relative_intensity": null, "raman_active": true, "kinetic_energy": "F 83%"}, {"frequency_cm-1": 320, "symmetry": "Au", "relative_intensity": 7, "raman_active": false, "kinetic_energy": "F 50%, Co 33%"}, {"frequency_cm-1": 322, "symmetry": "Ag", "relative_intensity": null, "raman_active": true, "kinetic_energy": "F 84%"}, {"frequency_cm-1": 328, "symmetry": "Au", "relative_intensity": 8, "raman_active": false, "kinetic_energy": "F 49%, Co 23%"}, {"frequency_cm-1": 360, "symmetry": "Au", "relative_intensity": 14, "raman_active": false, "kinetic_energy": "Co 40%, F 26%, O 20%"}, {"frequency_cm-1": 498, "symmetry": "Ag", "relative_intensity": null, "raman_active": true, "kinetic_energy": "F 97%", "motion": "stretches Sb–F"}, {"frequency_cm-1": 511, "symmetry": "Au", "relative_intensity": 43, "raman_active": false, "kinetic_energy": "F 76%, O 16%", "motion": "stretches Sb–F"}, {"frequency_cm-1": 529, "symmetry": "Ag", "relative_intensity": null, "raman_active": true, "kinetic_energy": "O 66%, S 22%", "motion": "bends SO₂ groups"}, {"frequency_cm-1": 540, "symmetry": "Au", "relative_intensity": 12, "raman_active": false, "kinetic_energy": "O 59%, F 23%, S 17%", "motion": "bends SO₂ groups"}, {"frequency_cm-1": 546, "symmetry": "Au", "relative_intensity": 36, "raman_active": false, "kinetic_energy": "F 94%", "motion": "stretches Sb–F"}, {"frequency_cm-1": 571, "symmetry": "Ag", "relative_intensity": null, "raman_active": true, "kinetic_energy": "F 89%", "motion": "stretches Sb–F"}, {"frequency_cm-1": 618, "symmetry": "Au", "relative_intensity": 35, "raman_active": false, "kinetic_energy": "F 93%", "motion": "stretches Sb–F"}, {"frequency_cm-1": 622, "symmetry": "Ag", "relative_intensity": null, "raman_active": true, "kinetic_energy": "F 92%", "motion": "stretches Sb–F"}, {"frequency_cm-1": 646, "symmetry": "Ag", "relative_intensity": null, "raman_active": true, "kinetic_energy": "F 84%, Sb 16%", "motion": "stretches Sb–F"}, {"frequency_cm-1": 647, "symmetry": "Au", "relative_intensity": 59, "raman_active": false, "kinetic_energy": "F 85%", "motion": "stretches Sb–F"}, {"frequency_cm-1": 664, "symmetry": "Au", "relative_intensity": 40, "raman_active": false, "kinetic_energy": "F 89%", "motion": "stretches Sb–F"}, {"frequency_cm-1": 666, "symmetry": "Ag", "relative_intensity": null, "raman_active": true, "kinetic_energy": "F 87%", "motion": "stretches Sb–F"}, {"frequency_cm-1": 673, "symmetry": "Au", "relative_intensity": 67, "raman_active": false, "kinetic_energy": "F 78%, Sb 21%", "motion": "stretches Sb–F"}, {"frequency_cm-1": 688, "symmetry": "Ag", "relative_intensity": null, "raman_active": true, "kinetic_energy": "F 77%, Sb 23%", "motion": "stretches Sb–F"}, {"frequency_cm-1": 1127, "symmetry": "Au", "relative_intensity": 76, "raman_active": false, "kinetic_energy": "O 75%, S 25%", "motion": "stretches S–O"}, {"frequency_cm-1": 1137, "symmetry": "Ag", "relative_intensity": null, "raman_active": true, "kinetic_energy": "O 74%, S 25%", "motion": "stretches S–O symmetrically"}, {"frequency_cm-1": 1313, "symmetry": "Au", "relative_intensity": 100, "raman_active": false, "kinetic_energy": "O 61%, S 39%", "motion": "stretches S–O antisymmetrically"}, {"frequency_cm-1": 1319, "symmetry": "Ag", "relative_intensity": null, "raman_active": true, "kinetic_energy": "O 60%, S 39%", "motion": "stretches S–O antisymmetrically"}]}, "structure": {"cell": {"a": 4.913, "b": 7.674, "c": 8.28, "alpha": 97.97, "beta": 90.69, "gamma": 97.92}, "sites": [["Co", "1a", 0, 0, 0], ["Sb", "2i", 0.4656, 0.7628, 0.2372], ["S", "2i", -0.0267, 0.6782, 0.7018], ["O", "2i", 0.1055, 0.7928, 0.8458], ["O", "2i", 0.2958, 0.2891, 0.342], ["F", "2i", 0.1957, 0.9132, 0.1896], ["F", "2i", 0.2639, 0.7022, 0.417], ["F", "2i", 0.2575, 0.5743, 0.1], ["F", "2i", 0.2641, 0.3805, 0.734], ["F", "2i", 0.3274, 0.0396, 0.6395], ["F", "2i", 0.3522, 0.1632, 0.9553]], "relaxed_in": "r²SCAN+U+rVV10 (U = 2.3 eV on Co)", "starting_structure": "a measured one from the Crystallography Open Database"}, "ground_state": {"method": "r²SCAN+U+rVV10", "program": "dft", "energy_above_hull_meV_per_atom": 20, "magnetic_order": "ferromagnetic", "kind_of_order_is_decided_in_this_method": false}, "notes_on_the_results": {"notes": ["The Born charges, as means over directions and each element's atoms, are 2.25 for Co, 4.20 for Sb, 1.87 for S, −0.83 for O and −0.92 for F. A line's dipole needn't follow from the mean Born charges, since their principal values run from 1.18 to 2.77 for S, from −2.09 to −0.28 for O and from −1.83 to −0.58 for F.", "The remaining notes are on the crystal's structure and ground state.", "Its volume ends 7% smaller than in the measured structure from which it began. The calculation leaves out thermal and zero-point expansion.", "The magnetic order is undecided, since the lowest states are too close to rank with confidence."]}, "run_times": {"this_property": ["r²SCAN+U+rVV10 finite-difference Γ-point phonons with their ground state (21 atoms, 36 k-points, spin-polarised): 2.4 h on 16 vCPUs (AMD EPYC).", "r²SCAN+U+rVV10 single point with Berry-phase polarisation, 64 runs (21 atoms, 45 k-points, spin-polarised): 80 s to 2.1 min each on 16 vCPUs (AMD EPYC), summing to 1.8 h.", "HSE06 single point (21 atoms, 12 k-points, spin-polarised): 3.8 min on 16 vCPUs (AMD EPYC).", "HSE06 DFPT permittivity and Born charges with their ground state (21 atoms, 12 k-points, spin-polarised): 9.7 min on 32 vCPUs (AMD EPYC).", "Together these used 72 vCPU-hours."]}}